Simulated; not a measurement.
{"formula": "MnAgAu6", "space_group": "Amm2", "property": "Bader charges", "method": {"name": "r²SCAN, with Bader's analysis of the density", "program": "our DFT code", "known_error": "In our tests on over 100 crystals, our DFT code's and VASP's mean charges of an element differed by 0.01 e in the median, and by about 0.3 e at most, in perchlorates, where our DFT code's match a calculation with all the electrons."}, "notes": ["Sites are numbered by element in the order of the structure's list, and are given only where an element's atoms differ by 0.05 e or more.", "A Bader charge is not an oxidation state: in a salt it's usually smaller, and in an alloy it also counts how the atoms share the space.", "Our own script averages the atoms' charges, and gives any maximum of the density on a bond between two like atoms of a non-metal or metalloid to those atoms.", "Electrons between the atoms, as in an electride, count as an atom's unless the density has a maximum there.", "The values leave out spin–orbit coupling.", "The remaining notes are on the crystal's structure and ground state.", "r²SCAN can give a metal moments that are too large, or that the real one lacks, and can choose the wrong order."], "structure": {"cell": {"a": 4.748, "b": 5.866, "c": 9.952}, "sites": [["Mn", "2a", 0, 0, 0], ["Ag", "2a", 0, 0, 0.5003], ["Au", "2b", 0.5, 0, 0.1658], ["Au", "2b", 0.5, 0, 0.6674], ["Au", "4d", 0, 0.2502, 0.7509], ["Au", "4e", 0.5, 0.2472, 0.9194]], "relaxed_in": "r²SCAN", "starting_structure": "a calculated one from the Alexandria database"}, "values": {"mean_charges_e": {"Mn": 1.05, "Ag": 0.17, "Au": -0.2}, "charges_of_unlike_sites_e": {"Au1": -0.18, "Au2": -0.04, "Au3": -0.26, "Au4": -0.24}, "mean_basin_volumes_Å3": {"Mn": 11.7, "Ag": 15.8, "Au": 18.5}}, "ground_state": {"method": "r²SCAN", "program": "our DFT code", "energy_above_hull_meV_per_atom": 59, "magnetic_order": "antiferromagnetic"}, "run_times": {"this_property": ["Our DFT code, r²SCAN single point with Bader charges (16 atoms, 336 k-points, spin-polarised): 94 s on 16 vCPUs (AMD EPYC)."]}}